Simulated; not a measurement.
{"formula": "Ba2Cd2O2SeS", "space_group": "P3m1", "property": "band gap", "method": {"name": "HSE06, without phonons or spin–orbit coupling, but for the values that name the coupling", "program": "dft", "known_error": "In our tests on 150 semiconductors to which it gave 1 to 4 eV, HSE06 missed the measured gap by 0.3 eV on average, and was up to about 1 eV too narrow in ionic ones."}, "notes": ["The change that spin–orbit coupling makes to the gap is from HSE06 made self-consistent with it.", "In our tests on 16 gaps under 4 eV, HSE06 with the coupling was 0.2 eV narrower than measured on average, and it can be 1 eV narrower in an ionic crystal."], "structure": {"cell": {"a": 4.248, "c": 12.401}, "sites": [["Ba", "1a", 0, 0, 0], ["Ba", "1b", "1/3", "2/3", 0.4889], ["Cd", "1c", "2/3", "1/3", 0.2603], ["Cd", "1c", "2/3", "1/3", 0.7715], ["O", "1c", "2/3", "1/3", 0.4311], ["O", "1c", "2/3", "1/3", 0.9425], ["Se", "1a", 0, 0, 0.6885], ["S", "1b", "1/3", "2/3", 0.1908]], "relaxed_in": "r²SCAN+rVV10", "starting_structure": "a calculated one from the Open Quantum Materials Database"}, "values": {"band_gap_eV": 2.61, "gap_type": "direct", "valence_top_at": "Γ", "conduction_bottom_at": "Γ", "least_direct_gap_eV": 2.61, "band_gap_with_spin_orbit_eV": 2.48, "least_direct_gap_with_spin_orbit_eV": 2.48}, "ground_state": {"method": "r²SCAN+rVV10", "program": "dft", "energy_above_hull_meV_per_atom": 2, "band_gap_eV": 2.05, "magnetic_order": "none"}, "run_times": {"this_property": ["HSE06 single point with band energies (8 atoms, 54 k-points, bands at 3 k-points): 19 s on 16 vCPUs (AMD EPYC).", "r²SCAN+SOC single point with band energies (8 atoms, 36 k-points, with a search for the band edges over many further k-points): 9 s on 16 vCPUs (AMD EPYC).", "HSE06+SOC single point (8 atoms, 54 k-points): 62 s on 16 vCPUs (AMD EPYC).", "r²SCAN single point, 2 runs (8 atoms): 13 s (54 k-points) and 19 s (225 k-points) on 4 vCPUs (Intel Xeon).", "r²SCAN single point with band energies, 2 runs (8 atoms, 54 k-points): 9 s (bands at 4 k-points) and 16 s (bands at 57 k-points) on 4 vCPUs.", "Together these used 28 vCPU-minutes."]}}